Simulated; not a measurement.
{"formula": "RhPS", "space_group": "P2_13", "property": "elastic stiffness", "method": {"name": "r²SCAN, from the stresses under strains of about 1% with the atoms relaxed, at 0 K", "program": "dft", "known_error": "In our tests of r²SCAN on semiconductors and insulators without moments, the bulk modulus was typically 6% from the measured one (167 crystals), and the shear modulus 4%, mostly too high (57)."}, "notes": ["The constants are the independent ones, in Voigt's notation.", "The first three moduli are a polycrystal's, as Hill's means of Reuss's and Voigt's bounds, and they give the sound speeds and the Debye temperature. The hydrostatic bulk modulus is a single crystal's, in the limit of zero pressure. The minimum conductivity is Cahill's estimate of what vibrations alone would carry in the same solid fully disordered, at high temperature, and isn't the crystal's.", "An elastically stable crystal can still have unstable vibrations.", "The remaining notes are on the crystal's structure and ground state.", "The gap in r²SCAN is typically 20 to 30% too narrow, by our tests."], "values": {"bulk_modulus_GPa": 173, "shear_modulus_GPa": 116, "young_modulus_GPa": 284, "poisson_ratio": 0.23, "elastically_stable": true, "elastic_constants_GPa": {"C11": 386, "C12": 67.3, "C44": 93.6}, "density_g_per_cm3": 6.07, "hydrostatic_bulk_modulus_GPa": 173, "bulk_modulus_bounds_GPa": [173, 173], "shear_modulus_bounds_GPa": [112, 120], "universal_anisotropy_index": 0.35, "bulk_over_shear_modulus": 1.5, "young_moduli_along_x_y_z_GPa": [366, 366, 366], "linear_compressibilities_along_x_y_z_per_TPa": [1.92, 1.92, 1.92], "longitudinal_sound_speed_km_per_s": 7.35, "transverse_sound_speed_km_per_s": 4.37, "mean_sound_speed_km_per_s": 4.84, "debye_temperature_K": 583, "minimum_lattice_thermal_conductivity_W_per_m_K": 1.5}, "measured": ["Measured on RhPS (pyrite type): density 6.14 g/cm³ (298 K, X-ray density)."], "structure": {"cell": {"a": 5.664}, "sites": [["Rh", "4a", 0.0065, 0.0065, 0.0065], ["P", "4a", 0.6097, 0.6097, 0.6097], ["S", "4a", 0.39, 0.39, 0.39]], "relaxed_in": "r²SCAN", "starting_structure": "a calculated one from the Materials Project"}, "ground_state": {"method": "r²SCAN", "program": "dft", "energy_above_hull_meV_per_atom": 17, "magnetic_order": "none"}, "notes_on_the_results": {"notes": ["The remaining notes are on the crystal's structure and ground state.", "The crystal lies 17 meV per atom above another structure of this formula, one from Alexandria in space group Pca2_1."]}, "run_times": {"this_property": ["r²SCAN relaxation in a fixed cell for the elastic constants, 2 runs (12 atoms, 5×5×5 k-mesh, 5 steps): 18 to 19 s each on 16 vCPUs (AMD EPYC)."]}}